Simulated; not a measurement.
{"formula": "Hf3Zn11", "space_group": "Immm", "property": "optical response and colour of a metal", "method": {"name": "r²SCAN", "program": "dft", "known_error": "In our tests on 21 metals, its reflectance near 633 nm missed the measured one by 4 percentage points in the median, but by 19 to 28 in copper, TiN and AuAl₂, and in an earlier test by 38 in VN."}, "notes": ["The spectrum is that of independent particles, without local fields or spin–orbit coupling. The free electrons' damping isn't calculated, but taken as 0.1 eV. The transitions between bands are smeared by 0.1 eV, and their lifetimes, which would smooth peaks and dips, are left out.", "A reflectance is a flat surface's at normal incidence, and the colour is that of its mirror reflection in daylight. They and ε are means over polarisations. The film is free-standing and has that mean ε, and the sunlight is AM1.5G. The sphere is far smaller than the wavelength, and a value for a range is a mean over photon energy. The dip is the lowest clear local minimum from 390 to 750 nm, and its place is only rough.", "The lowest plasmon is taken as the first energy at which ε₁ rises through zero with an ε₂ under 2, or under 5 if that zero is sharp. The strongest peak of energy loss can lie far higher. Over 8 eV ε₁ often grazes zero, so the plasmon can be many eV wide, and another zero could have counted. Its energy hasn't been tested against measurement."], "structure": {"cell": {"a": 4.064, "b": 9.088, "c": 11.744}, "sites": [["Hf", "2a", 0, 0, 0], ["Hf", "4i", 0, 0, 0.2915], ["Zn", "2d", 0.5, 0, 0.5], ["Zn", "4h", 0, 0.177, 0.5], ["Zn", "8l", 0, 0.2813, 0.143], ["Zn", "8l", 0, 0.368, 0.3491]], "relaxed_in": "r²SCAN", "starting_structure": "a calculated one from the Alexandria database"}, "values": {"unscreened_plasma_energy_of_free_electrons_eV": 3.67, "least_unscreened_plasma_energy_over_polarisations_eV": 3.46, "polarisation_of_plasmon_and_onset": "none, as they are those of the mean ε", "lowest_plasmon_eV": 14.05, "interband_onset_eV": null, "reflectance_percent": {"450 nm": 44, "550 nm": 52, "633 nm": 52, "650 nm": 52}, "permittivity_at_633_nm": {"ε1": 0.36, "ε2": 19}, "dip_in_reflectance": {"wavelength_nm": 420, "reflectance_percent": 43}, "interband_ε2": {"0.5 eV": 69, "0.75 eV": 49, "1 eV": 39, "1.25 eV": 31, "1.5 eV": 22, "2 eV": 19, "3 eV": 13, "5 eV": 12}, "colour_CIELAB": {"L*": 77, "a*": -1, "b*": 7, "C*": 7}, "sunlight_absorbed_by_an_opaque_piece_percent": 43, "daylight_through_a_10_nm_film_percent": 27, "width_of_hyperbolic_range_eV": 0.0, "absorption_of_a_small_sphere_in_water_um2_per_um3": {"400 to 700 nm": 16, "700 to 1350 nm": 5.7}, "mean_interband_ε2_from_800_to_2500_nm": 40}, "ground_state": {"method": "r²SCAN", "program": "dft", "energy_above_hull_meV_per_atom": 14, "magnetic_order": "none"}, "notes_on_the_results": {"notes": ["The free electrons' plasma energy is 3.67 eV (3.8 along a, 3.5 along b and 3.7 along c). The mean ε₁ first rises through zero at 1.86 eV, but with an ε₂ of 18 that is too damped to count as a plasmon. The lowest zero that is sharp, or has little loss, is the plasmon at 14.05 eV.", "Up to 8 eV, the mean ε₂ of the transitions between bands has a local peak of 17 at 4.1 eV. It is already over 1 at 0.3 eV, the lowest energy that is looked at, so no onset is given. A clear window, in which it stays under 1 just above the plasmon, is looked for only where the plasmon lies under 5 eV.", "At 633 nm, by axis, ε is 2.2 + 18i along a, −3.7 + 22i along b and 2.6 + 17i along c. Depending on the polarisation, it reflects 50% along a, 58% along b and 48% along c, a contrast of 10 points.", "The absorption of a small sphere of it in water has no strong, clear peak between 0.5 and 5 eV, but rises to 42 μm² per μm³ by 5 eV. The sphere's plasmon needs ε₁ near −3.5 and a small ε₂.", "From 1.72 eV to 2.76 eV, ε₁ is negative for one polarisation and positive for another, and that is the widest of several such stretches. But to count as hyperbolic it has to be larger in size than ε₂ in both, and no such range is 0.05 eV wide. Within that stretch it comes nearest at 2.44 eV, where ε is 2.7 + 12i along a, −3.1 + 14i along b and 0.89 + 15i along c."]}, "run_times": {"this_property": ["r²SCAN single point with independent-particle optics (14 atoms, 288 k-points, 144-point k-mesh for the optics, 188 bands, k·p interpolation between the k-points): 2.2 min on 4 vCPUs (AMD EPYC)."]}}